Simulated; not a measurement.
{"formula": "Ce(HSO4)3", "space_group": "P6_3", "property": "magnetic ground state among collinear orders", "method": {"name": "r²SCAN+U (U = 1 eV on Ce)", "program": "dft", "known_error": "On oxides and halides of Ce and uranium we have tested it on only two measured magnets, which are too few to give its error."}, "notes": ["The moments are spins alone, and a site's is that within a sphere whose radius is about 0.4 of its atom's shortest bond.", "The electrons with a U may settle in several states, and this is the lowest that a search found in this cell. The moment on Ce is the spin alone, without the orbital moment, which opposes the spin and is usually larger.", "In our tests on UO₂, CeO₂ and CeF₃, the gap in r²SCAN+U was about 1 to 3 eV too narrow (against the measured gaps in Chen and Kaltsoyannis, J. Phys. Chem. C 126, 11426, 2022; Lukens et al., Chemical Science, 2023; and Itoh et al., Journal of Luminescence, 2009)."], "caution": "Some of these results are doubtful; see the notes after them.", "values": {"magnetic_order": "ferromagnetic", "kind_of_order_is_decided_in_this_method": false, "net_moment_μB_per_formula_unit": 1.0, "magnetisation_T": 0.051, "site_moments_μB": {"Ce": 0.96}, "list_of_orders": [{"order": "spins opposed in all of the Ce–Ce pairs at 5.90 Å and half at 6.19 Å", "energy_meV_per_magnetic_atom": 0.0}, {"order": "parallel spins", "energy_meV_per_magnetic_atom": 0}, {"order": "spins opposed in none of the Ce–Ce pairs at 5.90 Å and all at 6.19 Å", "energy_meV_per_magnetic_atom": 0.0}, {"order": "spins opposed in none of the Ce–Ce pairs at 5.90 Å and 1/3 at 6.19 Å", "energy_meV_per_magnetic_atom": 0.1}]}, "structure": {"cell": {"a": 9.43, "c": 5.896}, "sites": [["Ce", "2b", "1/3", "2/3", 0], ["H", "6c", 0.0807, 0.2445, 0.1281], ["S", "6c", 0.0951, 0.6995, 0.5054], ["O", "6c", 0.0088, 0.8054, 0.5173], ["O", "6c", 0.0298, 0.4719, 0.0037], ["O", "6c", 0.1874, 0.7561, 0.293], ["O", "6c", 0.2032, 0.7447, 0.7007]], "relaxed_in": "r²SCAN+U (U = 1 eV on Ce)", "starting_structure": "a calculated one from the Materials Project"}, "ground_state": {"method": "r²SCAN+U", "program": "dft", "energy_above_hull_meV_per_atom": 0}, "notes_on_the_results": {"notes": ["By their coarse meshes of k-points, the list's energies can be several meV off.", "The lowest orders that were compared lie within 1 meV per magnetic atom of each other, so in this method the crystal would order only below about 10 K, if at all, unless other pairs of spins couple more strongly.", "The crystal's relaxation began in space group P2_1 with 38 atoms in the primitive cell, and ended within 0.03 Å of the higher symmetry of space group P6_3.", "The magnetic order is undecided, since the lowest states are too close to rank with confidence. One of them has opposed spins and no net moment, and the values are for another.", "This is the lowest state found from six collinear starts. The list's distances and energies, per Ce, are from rougher runs with fewer k-points, on the structure relaxed from parallel spins. With the two compared states relaxed and with the full k-points, the best other state (spins opposed in none of the pairs at 5.90 Å and all at 6.19 Å) lies within 0.1 meV per Ce of it. The list leaves out further states, from +0.1 up."]}}